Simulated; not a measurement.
{"formula": "Ca2Mg3Cd", "space_group": "P6_3/mmc", "property": "optical response and colour of a metal", "method": {"name": "r²SCAN", "program": "dft", "known_error": "In our tests on 21 metals, its reflectance near 633 nm missed the measured one by 4 percentage points in the median, but by 19 to 28 in copper, TiN and AuAl₂, and in an earlier test by 38 in VN."}, "notes": ["The spectrum is that of independent particles, without local fields or spin–orbit coupling. The free electrons' damping isn't calculated, but taken as 0.1 eV. The transitions between bands are smeared by 0.1 eV, and their lifetimes, which would smooth peaks and dips, are left out.", "A reflectance is a flat surface's at normal incidence, and the colour is that of its mirror reflection in daylight. They and ε are means over polarisations. The film is free-standing and has that mean ε, and the sunlight is AM1.5G. The sphere is far smaller than the wavelength, and a value for a range is a mean over photon energy.", "The lowest plasmon is taken as the first energy at which ε₁ rises through zero with an ε₂ under 2, or under 5 if that zero is sharp. The strongest peak of energy loss can lie far higher. Over 8 eV ε₁ often grazes zero, so the plasmon can be many eV wide, and another zero could have counted. Its energy hasn't been tested against measurement."], "caution": "The crystal's structure or ground state is in some doubt; see the notes after the results.", "structure": {"cell": {"a": 6.146, "c": 9.877}, "sites": [["Ca", "4f", "1/3", "2/3", 0.0598], ["Mg", "6h", 0.8337, 0.6674, 0.25], ["Cd", "2a", 0, 0, 0]], "relaxed_in": "r²SCAN", "starting_structure": "a guess, made by putting other elements into another crystal's structure, and relaxing or resizing it with learned potentials"}, "values": {"unscreened_plasma_energy_of_free_electrons_eV": 3.95, "least_unscreened_plasma_energy_over_polarisations_eV": 3.82, "polarisation_of_plasmon_and_onset": "none, as they are those of the mean ε", "lowest_plasmon_eV": 10.04, "interband_onset_eV": null, "reflectance_percent": {"450 nm": 69, "550 nm": 73, "633 nm": 80, "650 nm": 80}, "permittivity_at_633_nm": {"ε1": -16, "ε2": 9.2}, "interband_ε2": {"0.5 eV": 67, "0.75 eV": 62, "1 eV": 47, "1.25 eV": 30, "1.5 eV": 23, "2 eV": 8.3, "3 eV": 4.9, "5 eV": 3.2}, "plasmonic_quality_−ε1/ε2_at_633_nm": 1.8, "colour_CIELAB": {"L*": 89, "a*": 2, "b*": 5, "C*": 5}, "sunlight_absorbed_by_an_opaque_piece_percent": 24, "daylight_through_a_10_nm_film_percent": 39, "width_of_hyperbolic_range_eV": 0.0, "absorption_of_a_small_sphere_in_water_um2_per_um3": {"400 to 700 nm": 27, "700 to 1350 nm": 3.2}, "mean_interband_ε2_from_800_to_2500_nm": 44}, "ground_state": {"method": "r²SCAN", "program": "dft", "energy_above_hull_meV_per_atom": 0, "magnetic_order": "none"}, "notes_on_the_results": {"notes": ["The free electrons' plasma energy is 3.95 eV (3.8 across c and 4.2 along c). With the transitions between bands, the lowest plasmon lies at 10.04 eV, where the mean ε₁ rises through zero and ε₂, with the free electrons' part, is 0.26.", "The mean ε₂ of the transitions between bands is already over 1 at 0.3 eV, the lowest energy that is looked at, so no onset is given. A clear window, in which it stays under 1 just above the plasmon, is looked for only where the plasmon lies under 5 eV.", "At 633 nm, depending on the polarisation, it reflects 77% across c and 84% along c, a contrast of 6 points by the unrounded values.", "The absorption of a small sphere of it in water has no strong, clear peak between 0.5 and 5 eV, but rises to 152 μm² per μm³ by 5 eV. The sphere's plasmon needs ε₁ near −3.5 and a small ε₂.", "The remaining notes are on the crystal's structure and ground state.", "Learned potentials relaxed some other structures of this formula and put them higher, and DFT didn't calculate them, so one may still be lower."]}, "run_times": {"this_property": ["r²SCAN single point with independent-particle optics (12 atoms, 245 k-points, 181 bands, k·p interpolation between the k-points): 3.0 min on 4 vCPUs (Intel Xeon)."]}}